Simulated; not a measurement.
{"formula": "Hf2TiNi3PdAs4", "space_group": "Pm", "property": "electric field gradients and quadrupole couplings", "method": {"name": "r²SCAN", "program": "our DFT code", "known_error": "In our tests on 74 crystals, 83 quadrupole couplings of various elements lay typically 10% from the measured ones, and within 25% four times in five, though small ones can be far off."}, "notes": ["The gradients are for atoms at rest. Vzz is the tensor's principal value of largest size. A coupling is the size of eQVzz/h, for the isotope's tabulated quadrupole moment Q (Stone, IAEA, INDC(NDS)-0833, 2021). A site's number counts its element's sites in the structure's order.", "Spin–orbit coupling is left out, which can move the gradients at and beside Hf. In our tests it moved some heavy elements' by next to nothing, and Bi's in Bi₂Se₃ by over half."], "caution": "Some of these results are doubtful; see the notes after them.", "structure": {"cell": {"a": 6.438, "b": 3.779, "c": 7.186, "beta": 90.76}, "sites": [["Hf", "1a", 0, 0, 0], ["Hf", "1a", 0.4945, 0, 0.8528], ["Ti", "1b", 0.557, 0.5, 0.4761], ["Ni", "1a", 0.4183, 0, 0.225], ["Ni", "1a", 0.8826, 0, 0.6163], ["Ni", "1b", 0.6644, 0.5, 0.1098], ["Pd", "1b", 0.1766, 0.5, 0.7262], ["As", "1a", 0.2741, 0, 0.519], ["As", "1a", 0.7867, 0, 0.3031], ["As", "1b", 0.2844, 0.5, 0.0778], ["As", "1b", 0.7814, 0.5, 0.789]], "relaxed_in": "r²SCAN", "starting_structure": "a calculated one from the Open Quantum Materials Database"}, "values": {"sites": {"Hf1": {"Vzz_1e21_V_per_m2": -11.8, "asymmetry": 0.29, "isotope": "177Hf", "quadrupole_coupling_size_MHz": 958, "highest_NQR_line_MHz": 204}, "Hf2": {"Vzz_1e21_V_per_m2": -8.77, "asymmetry": 0.06, "isotope": "177Hf", "quadrupole_coupling_size_MHz": 714, "highest_NQR_line_MHz": 153}, "Ti": {"Vzz_1e21_V_per_m2": 3.07, "asymmetry": 0.91, "isotope": "49Ti", "quadrupole_coupling_size_MHz": 18.3, "highest_NQR_line_MHz": 3.58}, "Ni1": {"Vzz_1e21_V_per_m2": -1.89, "asymmetry": 0.43, "isotope": "61Ni", "quadrupole_coupling_size_MHz": 7.4, "highest_NQR_line_MHz": 3.81}, "Ni2": {"Vzz_1e21_V_per_m2": -0.75, "asymmetry": 0.7, "isotope": "61Ni", "quadrupole_coupling_size_MHz": 2.93, "highest_NQR_line_MHz": 1.58}, "Ni3": {"Vzz_1e21_V_per_m2": 4.02, "asymmetry": 0.2, "isotope": "61Ni", "quadrupole_coupling_size_MHz": 15.8, "highest_NQR_line_MHz": 7.93}, "Pd": {"Vzz_1e21_V_per_m2": null}, "As1": {"Vzz_1e21_V_per_m2": 1.82, "asymmetry": 0.23, "Vzz_axis": "at 57° to its shortest bond (to Ni)", "isotope": "75As", "quadrupole_coupling_size_MHz": 13.7, "highest_NQR_line_MHz": 6.91}, "As2": {"Vzz_1e21_V_per_m2": -14.5, "asymmetry": 0.44, "Vzz_axis": "towards a neighbouring Hf", "isotope": "75As", "quadrupole_coupling_size_MHz": 109, "highest_NQR_line_MHz": 56.2}, "As3": {"Vzz_1e21_V_per_m2": 12.0, "asymmetry": 0.0, "Vzz_axis": "at 58° to its shortest bond (to Ni)", "isotope": "75As", "quadrupole_coupling_size_MHz": 89.9, "highest_NQR_line_MHz": 45.0}, "As4": {"Vzz_1e21_V_per_m2": 4.9, "asymmetry": 0.56, "Vzz_axis": "towards a neighbouring Ni", "isotope": "75As", "quadrupole_coupling_size_MHz": 36.8, "highest_NQR_line_MHz": 19.3}}}, "ground_state": {"method": "r²SCAN", "program": "our DFT code", "energy_above_hull_meV_per_atom": 33, "magnetic_order": "none"}, "notes_on_the_results": {"notes": ["In 10²¹ V/m², Vzz comes out as +1.8 (asymmetry 0.10) at Pd. That isn't given as a value, since it's what is left of large parts that cancel, on which our codes have disagreed.", "By Löwdin's projections, As2's p orbital along the axis of Vzz holds 1.38 electrons, and the two across it 1.25 each on average; As3's p orbital along the axis of Vzz holds 1.21 electrons, and the two across it 1.32 each on average; As4's p orbital along the axis of Vzz holds 1.30 electrons, and the two across it 1.31 each on average. These counts move charge from anions to cations, so they compare only between sites with like neighbours, and to about 0.03 electron. In our tests an imbalance of under 0.2 electron followed the gradient poorly.", "The gradient at Ni1, Ni2 and Ni3 is less sure than the known error says. In our repeats of gradients over 0.3 × 10²¹ V/m² that passed our other checks, our DFT code's and VASP's sizes differed by over a quarter at 17 of 48 sites of Ni and 12 of 44 of Ir, against 4% of all others.", "At Hf1, Hf2, Ti, Ni1, Ni2 and Ni3, a coarser mesh of k-points may change the gradient by up to a quarter, or by 0.04 × 10²¹ V/m² where it is small.", "Where the asymmetry is near 1, Vzz's sign and axis say little."]}, "run_times": {"this_property": ["Our DFT code, r²SCAN single point with electric field gradients, 2 runs (11 atoms): 27 s (512 k-points) and 48 s (1,092 k-points) on 16 vCPUs (AMD EPYC).", "Our DFT code, r²SCAN single point (11 atoms, 512 k-points): 61 s on 16 vCPUs (Intel Xeon).", "Together these used 36 vCPU-minutes."]}}